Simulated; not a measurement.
{"formula": "HfCoIn", "space_group": "Cmcm", "property": "relaxed structure and formation energy", "method": {"name": "r²SCAN", "program": "dft", "known_error": "On magnetic metals in our tests, it missed measured formation enthalpies by 0.08 eV per atom and volumes by 2% on average. Its competing phases and elements may have used one too. Put on one zero, their energies agreed within 0.13 meV per atom in nine of ten, but about one magnetic run in fifty ended in another state."}, "notes": ["A learned potential took the relaxation's first steps, and DFT finished it. No distortion of lower symmetry was looked for, except any that an order of spins or orbitals brings, so the crystal may be unstable against one.", "The values with spin–orbit coupling rest on a further run, with no atom moved and the spins started along c. All the others leave it out.", "The hull is built from a list of measured and predicted phases of these elements, in the same method. Most of those were relaxed by a learned potential and then loosely by DFT, which in a few left the potential's cell as it was.", "In our tests the cohesive energies of 22 transition metals missed by 0.4 eV per atom on average, and a compound carries its elements' errors in proportion.", "The states at the Fermi level are averaged over about 0.1 eV.", "The formation energy is relative to hcp Hf, ferromagnetic fcc Co (lower in r²SCAN than its usual form) and tetragonal In.", "r²SCAN puts the magnetic metals Cr, Fe and Co too low in energy beside many of their compounds, so one that has been made can seem unstable, most of all where that element is among its competing phases. In our tests, the formation energies of CoSb, Co₂P, Zr₂Co, HfCo₂, FeGe, FeSi and Cr₃Si lay about 0.1 to 0.2 eV per atom above measured ones, but those of Pt's alloys with Cr or Fe (CrPt₃, FePt, FePt₃ and Fe₃Pt) lay about as far below.", "r²SCAN can give a metal moments that are too large, or that the real one lacks, and can choose the wrong order."], "caution": "Some of these results are doubtful; see the notes after them.", "values": {"formation_energy_eV_per_atom": -0.263, "energy_above_hull_meV_per_atom": 69, "cohesive_energy_eV_per_atom": 4.76, "band_gap_eV": 0.0, "states_at_fermi_level_per_eV_per_atom": 0.38, "unenhanced_sommerfeld_coefficient_mJ_per_K2_per_mol_of_atoms": 0.89, "density_g_per_cm3": 10.67, "volume_Å3_per_atom": 18.27, "magnetic_order": "antiferromagnetic", "kind_of_order_is_decided_in_this_method": true, "net_moment_μB_per_formula_unit": 0.0, "formation_energy_with_spin_orbit_eV_per_atom": -0.27, "band_gap_with_spin_orbit_eV": 0.0, "states_at_fermi_level_with_spin_orbit_per_eV_per_atom": 0.39, "dimensions_of_bonding": 3, "is_polar": false, "nearest_neighbours_Å": {"Co–In": 2.54, "Hf–Co": 2.65}, "neighbours": {"Hf": "6 Co (2 at 2.65 and 4 at 2.66 Å), 4 Hf (2 at 3.22 and 2 at 3.32 Å) and 4 In at 3.32 Å", "Co": "1 In at 2.54 Å, 2 Co at 2.62 Å and 6 Hf (2 at 2.65 and 4 at 2.66 Å)", "In": "1 Co at 2.54 Å, 6 In (4 at 3.04 and 2 at 3.22 Å) and 4 Hf at 3.32 Å"}, "lowest_mixture_of_other_formulas": [{"formula": "Hf4Co2In5", "space_group": "P2/m", "share_of_atoms": 0.524, "formation_energy_eV_per_atom": -0.341, "structure_is_by_analogy": true}, {"formula": "Co2HfIn", "space_group": "Fm-3m", "share_of_atoms": 0.381, "formation_energy_eV_per_atom": -0.302, "structure_is_from": "the Materials Project"}, {"formula": "HfCo", "space_group": "Pm-3m", "share_of_atoms": 0.095, "formation_energy_eV_per_atom": -0.412, "structure_is_from": "the Materials Project"}], "energy_above_that_mixture_meV_per_atom": 69}, "structure": {"cell": {"a": 3.218, "b": 16.511, "c": 4.127}, "sites": [["Hf", "4c", 0, 0.0787, 0.25], ["Co", "4c", 0, 0.4512, 0.25], ["In", "4c", 0, 0.2971, 0.25]], "relaxed_in": "r²SCAN", "before_relaxation": {"source": "a calculated one from the Alexandria database", "space_group": "Cmcm", "cell": {"a": 3.272, "b": 16.792, "c": 4.055}, "sites": [["Hf", "4c", 0, 0.0769, 0.25], ["Co", "4c", 0, 0.4511, 0.25], ["In", "4c", 0, 0.2983, 0.25]]}}, "notes_on_the_results": {"notes": ["Learned potentials relaxed some other structures of this formula and put them higher, and DFT didn't calculate them, so one may still be lower. The nearest is in space group P-62m, and is estimated to lie about 30 meV per atom higher.", "The relaxed crystal is itself among the listed phases, one from Alexandria."]}, "run_times": {"relaxation_and_ground_state": ["The learned potential PET-OMat, first guess at the structure, which DFT may not use (6 atoms): 10 s on 4 vCPUs (AMD EPYC).", "r²SCAN single point, 7 runs: from 10 s (6 atoms, 384 k-points, spin-polarised, light settings) to 72 s (6 atoms, 810 k-points, spin-polarised) on 4 vCPUs, summing to 3.5 min.", "r²SCAN single point, 2 runs (12 atoms, 192 k-points, spin-polarised, light settings): 15 to 19 s each on 16 vCPUs (AMD EPYC).", "r²SCAN relaxation, 2 runs (6 atoms, spin-polarised): 33 s (810 k-points, 4 steps) and 38 s (384 k-points, 5 steps) on 4 vCPUs.", "r²SCAN relaxation, 2 runs (6 atoms, spin-polarised): 20 s (384 k-points, 4 steps) and 58 s (810 k-points, 5 steps) on 16 vCPUs.", "r²SCAN single point, 2 runs (12 atoms, 192 k-points, spin-polarised, light settings): 76 to 94 s each on 16 vCPUs (AMD EPYC).", "r²SCAN single point (12 atoms, 192 k-points, spin-polarised, light settings): 5.4 min on 4 vCPUs (Intel Xeon Platinum 8488C).", "r²SCAN single point with band energies (6 atoms, 810 k-points, bands at 334 k-points, spin-polarised): 37 s on 16 vCPUs (AMD EPYC).", "r²SCAN single point with density of states (6 atoms, 189 k-points, 1,512-point k-mesh for the density of states, spin-polarised): 29 s on 16 vCPUs (Intel Xeon).", "r²SCAN+SOC single point with density of states (6 atoms, 189 k-points, 1,512-point k-mesh for the density of states): 2.8 min on 16 vCPUs (AMD EPYC).", "Together these used 3.0 vCPU-hours."]}}